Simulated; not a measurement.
{"formula": "Rh2Te", "space_group": "Pnma", "property": "Bader charges", "method": {"name": "r²SCAN, with Bader's analysis of the density", "program": "our DFT code", "known_error": "In our tests on over 100 crystals, our DFT code's and VASP's mean charges of an element differed by 0.01 e in the median, and by about 0.3 e at most, in perchlorates, where our DFT code's match a calculation with all the electrons."}, "notes": ["Sites are numbered by element in the order of the structure's list, and are given only where an element's atoms differ by 0.05 e or more.", "A Bader charge is not an oxidation state: in a salt it's usually smaller, and in an alloy it also counts how the atoms share the space.", "Our own script averages the atoms' charges, and gives any maximum of the density on a bond between two like atoms of a non-metal or metalloid to those atoms.", "Electrons between the atoms, as in an electride, count as an atom's unless the density has a maximum there.", "The values leave out spin–orbit coupling."], "values": {"mean_charges_e": {"Rh": -0.18, "Te": 0.37}, "charges_of_unlike_sites_e": {"Rh1": -0.11, "Rh2": -0.25}, "mean_basin_volumes_Å3": {"Rh": 16.4, "Te": 17.7}}, "structure": {"cell": {"a": 6.726, "b": 3.835, "c": 7.836}, "sites": [["Rh", "4c", 0.0359, 0.25, 0.1552], ["Rh", "4c", 0.1302, 0.25, 0.5767], ["Te", "4c", 0.2471, 0.25, 0.8783]], "relaxed_in": "r²SCAN", "starting_structure": "a calculated one from the Alexandria database"}, "ground_state": {"method": "r²SCAN", "program": "our DFT code", "energy_above_hull_meV_per_atom": 88, "magnetic_order": "none"}, "run_times": {"this_property": ["Our DFT code, r²SCAN single point with Bader charges (12 atoms, 450 k-points): 19 s on 16 vCPUs (AMD EPYC)."]}}